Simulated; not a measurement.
{"formula": "WNi4Pt4", "space_group": "I4/mmm", "property": "relaxed structure and formation energy", "method": {"name": "r²SCAN", "program": "dft", "known_error": "On magnetic metals in our tests, it missed measured formation enthalpies by 0.08 eV per atom and volumes by 2% on average. Its competing phases and elements may have used any of our builds. Put on one zero, their energies agreed within 0.13 meV per atom in nine of ten, but about one magnetic run in fifty ended in another state."}, "notes": ["A learned potential took the relaxation's first steps, and DFT finished it. No distortion of lower symmetry was looked for, except any that an order of spins or orbitals brings, so the crystal may be unstable against one.", "The values with spin–orbit coupling rest on a further run, with no atom moved and the spins started along c. All the others leave it out.", "The hull is built from a list of measured and predicted phases of these elements, in the same method. Most of those were relaxed by a learned potential and then loosely by DFT, which in a few left the potential's cell as it was.", "In our tests the cohesive energies of 22 transition metals missed by 0.4 eV per atom on average, and a compound carries its elements' errors in proportion.", "The states at the Fermi level are averaged over about 0.1 eV.", "The formation energy is relative to bcc W, ferromagnetic fcc Ni and fcc Pt.", "Our list of phases has no other structure of this formula, so none was compared.", "r²SCAN can give a metal moments that are too large, or that the real one lacks, and can choose the wrong order."], "caution": "Some of these results are doubtful; see the notes after them.", "values": {"formation_energy_eV_per_atom": -0.092, "energy_above_hull_meV_per_atom": 97, "cohesive_energy_eV_per_atom": 5.57, "band_gap_eV": 0.0, "states_at_fermi_level_per_eV_per_atom": 1.0, "unenhanced_sommerfeld_coefficient_mJ_per_K2_per_mol_of_atoms": 2.37, "density_g_per_cm3": 16.52, "volume_Å3_per_atom": 13.39, "magnetic_order": "ferromagnetic", "kind_of_order_is_decided_in_this_method": false, "net_moment_μB_per_formula_unit": 2.07, "formation_energy_with_spin_orbit_eV_per_atom": -0.086, "band_gap_with_spin_orbit_eV": 0.0, "states_at_fermi_level_with_spin_orbit_per_eV_per_atom": 1.04, "dimensions_of_bonding": 3, "is_polar": false, "nearest_neighbours_Å": {"Ni–Ni": 2.58, "Pt–Pt": 2.66, "W–Pt": 2.66}, "neighbours": {"W": "8 Pt at 2.66 Å and 4 Ni at 2.70 Å [cuboctahedron]", "Ni": "5 Ni (1 at 2.58 and 4 at 2.63 Å), 6 Pt (2 at 2.67 and 4 at 2.69 Å) and 1 W at 2.70 Å [cuboctahedron]", "Pt": "4 Pt (2 at 2.66 and 2 at 2.67 Å), 2 W at 2.66 Å and 6 Ni (2 at 2.67 and 4 at 2.69 Å) [cuboctahedron]"}, "shortest_distances_of_other_pairs_Å": {"W–W": 3.77}, "lowest_mixture_of_other_formulas": [{"formula": "Ni3Pt", "space_group": "Pm-3m", "share_of_atoms": 0.381, "formation_energy_eV_per_atom": -0.09, "structure_is_from": "the Materials Project"}, {"formula": "WNi5Pt6", "space_group": "Immm", "share_of_atoms": 0.381, "formation_energy_eV_per_atom": -0.189, "structure_is_from": "Alexandria"}, {"formula": "WPt2", "space_group": "Immm", "share_of_atoms": 0.238, "formation_energy_eV_per_atom": -0.348, "structure_is_from": "the Materials Project"}], "energy_above_that_mixture_meV_per_atom": 97}, "structure": {"cell": {"a": 7.993, "c": 3.772}, "sites": [["W", "2a", 0, 0, 0], ["Ni", "8i", 0.3383, 0, 0], ["Pt", "8h", 0.3337, 0.3337, 0]], "relaxed_in": "r²SCAN", "before_relaxation": {"source": "a calculated one from the Alexandria database", "space_group": "I4/mmm", "cell": {"a": 8.026, "c": 3.846}, "sites": [["W", "2a", 0, 0, 0], ["Ni", "8i", 0.3361, 0, 0], ["Pt", "8h", 0.3332, 0.3332, 0]]}}, "notes_on_the_results": {"notes": ["The magnetic order is undecided, since the lowest states are too close to rank with confidence."]}, "run_times": {"relaxation_and_ground_state": ["The learned potential PET-OMat, first guess at the structure, which DFT may not use (9 atoms): 10 s on 4 vCPUs (AMD EPYC).", "r²SCAN single point, 7 runs: from 9 s (9 atoms, 320 k-points, light settings) to 69 s (9 atoms, 320 k-points, spin-polarised, light settings) on 4 vCPUs (AMD EPYC), summing to 3.0 min.", "r²SCAN single point, 7 runs (spin-polarised): from 19 s (18 atoms, 160 k-points, light settings) to 78 s (18 atoms, 648 k-points) on 16 vCPUs, summing to 4.5 min.", "r²SCAN relaxation, 2 runs (spin-polarised): 12 s (9 atoms, 320 k-points, 5 steps) and 76 s (18 atoms, 648 k-points, 4 steps) on 16 vCPUs (AMD EPYC).", "r²SCAN single point, 2 runs (spin-polarised, light settings): 91 s (9 atoms, 320 k-points) and 2.9 min (18 atoms, 160 k-points) on 4 vCPUs (AMD EPYC).", "r²SCAN single point, 4 runs (spin-polarised, light settings): from 71 s to 5.1 min (both of those: 18 atoms, 160 k-points) on 16 vCPUs, summing to 10 min.", "r²SCAN single point with band energies (9 atoms, 1,296 k-points, bands at 229 k-points, spin-polarised): 34 s on 16 vCPUs (AMD EPYC).", "r²SCAN single point with density of states (9 atoms, 192 k-points, 1,536-point k-mesh for the density of states, spin-polarised): 15 s on 16 vCPUs (AMD EPYC).", "r²SCAN+SOC single point with density of states (9 atoms, 192 k-points, 1,536-point k-mesh for the density of states): 37 s on 16 vCPUs (AMD EPYC).", "Together these used 5.2 vCPU-hours."]}}